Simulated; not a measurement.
{"step": "SiI3N(CH3)2* → SiI2N(CH3)2* + I*", "face": "Mo₅Si₃(110)", "about": "Part of a network of reactions for the thermal atomic layer deposition of Mo5Si3 on itself. The slab was cut from the crystal at rev-vdW-DF2's lattice (a = 9.661, c = 4.905 Å), and is 6.8 Å thick, with its lowest 39% of atoms held and Si outermost. In rev-vdW-DF2 it had the lowest surface energy of 18 endings of 3 low-index faces that aren't polar, each in its smallest cell, at chemical potentials midway between those of the film's equilibria with its two neighbouring solids. In rev-vdW-DF2's tests of this slab with Cl, CO and an adatom, a finer k-mesh than the energies' moved an energy of adsorption by up to 0.01 eV (0.7%), a wider cell (where the site was the same) by 0.010 eV (0.5%), and more held layers by 0.11 eV (5.8%), where the percentages are of those energies' mean size.", "method": "Plane-wave PAW DFT in our DFT code. rev-vdW-DF2 made the structures and vibrations, from starts that learned potentials proposed, and r²SCAN+rVV10, optB88-vdW and RPBE are single points on those structures. optB88-vdW is close kin to rev-vdW-DF2, so their agreement shows little, and RPBE has no dispersion, so it binds large fragments too weakly. A star marks what is adsorbed. Each fragment is alone in its cell on a clean face, where a film that grows is crowded and rough. Energies are electronic, with no zero-point energy unless they say so. The slab is Mo30Si24, with its lowest 21 atoms held, in a cell of 1.01 nm² by 27.5 Å, with a dipole correction. Its k-mesh is 2×2 shifted for structures and 3×3 for energies, which are extrapolated from a Gaussian smearing of 0.2 eV. Each energy had a search for lower electronic states. rev-vdW-DF2's also tested for a magnet, and the other methods have spin only where it found one. Wavenumbers are with the slab held still, so by the reduced mass the stretch of a bond to one of its atoms is too low, by up to about half where that atom is much the lighter. Reactants and products are each at their lowest found, and apart, from runs that aren't among those timed here. For a metal complex that any cycle doses, a whole silane, H2, O2, O3 and N2O, that is only among the forms in which it lands from the gas. Free molecules and solids were relaxed in rev-vdW-DF2 too, in cells and meshes of their own, and each method has one cutoff for them and the slab. Atoms count as bonded within 1.22 times the sum of their covalent radii plus 0.1 Å, and hollows of different stacking aren't told apart.", "search": "The learned potential PET-MAD began 18 scans and 40 guesses with the bonds half made, and refined the lowest, which it also tried at 24 other places. Another learned potential climbed from 32 copies of the lowest tops. DFT tried 3 of the lowest paths, and a lower one may exist. Moves between sites and conformers are taken to be faster than the step. One calculator jumped between all these structures, which is the likely cause of any warning on its trajectory's energy.", "known_errors": ["Against 15 barriers of small molecules on Ru, Rh, Ir and NiAl, derived from measurements (three are those of functionals that match molecular beams, one of them RPBE), the mean absolute error was 0.41 eV (46% of the mean size) in rev-vdW-DF2, 0.50 (55%) in r²SCAN+rVV10, 0.35 (39%) in optB88-vdW and 0.16 (18%) in RPBE. On average rev-vdW-DF2 put the 7 from the gas 0.56 eV (77%) too low, the 5 splittings on the surface 0.29 eV (31%) too low and the 3 recombinations 0.28 eV (22%) too high. In rev-vdW-DF2, 29 differences between them of over 0.2 eV (0.87 on average) were 58% off, and 86% had the right sign. So rev-vdW-DF2 missed our pass mark (0.2 eV and 25%, with differences under 50% off and 85% right in sign). RPBE met it. Trends between faces are barely tested. No measured case had a halogen, a precursor or a large ligand, or was on Mo or a silicide.", "A random 162 steps were searched again on PET-MAD alone, about three times as hard and from another seed. In rev-vdW-DF2 its top was over 0.1 eV lower (about 14% of a typical barrier) in 24, and that much higher in 11. Only 10 of the lower ones were converged saddles that lead to the products, and those were at most 0.5 eV lower.", "As a test of the program alone, VASP made r²SCAN+rVV10 single points on the same structures for 1099 steps of smaller fragments without spin. Its barriers differed from our DFT code's by a mean 0.004 eV (0.6% of their mean size), and by at most 0.03."], "outcome": "In DFT a rough band between a minimum of the reactants and one of the products showed no saddle above both, so the top is the highest minimum on it.", "top_above_the_reactants_eV": {"rev-vdW-DF2": 0.05, "r²SCAN+rVV10": 0.09, "optB88-vdW": 0.06, "RPBE": 0.05, "range": "0.04 eV, of values near zero (0.04 eV without RPBE)"}, "top_above_the_free_molecule_eV": {"rev-vdW-DF2": -0.98, "r²SCAN+rVV10": -0.95, "optB88-vdW": -1.06, "RPBE": 0.33, "range": "1.39 eV, 167% of their mean size (0.11 eV without RPBE)", "signs": "differ, but only by RPBE's"}, "reaction_energy_eV": {"rev-vdW-DF2": -1.94, "r²SCAN+rVV10": -1.94, "optB88-vdW": -1.88, "RPBE": -1.2, "range": "0.74 eV, 43% of their mean size (0.06 eV without RPBE)", "signs": "agree"}, "rates": {"about": "By transition-state theory, at kT/h over the highest in free energy of the top and the two sides, with no tunnelling, diffusion or count of equivalent paths. Where two fragments meet, a constant is per site, and is to be multiplied by both coverages. The adsorbate's atoms vibrate harmonically on a rigid slab, with imaginary modes and those under 50 cm⁻¹ raised to that, which understates the entropy of what is loosely bound.", "°C": [200, 300, 400], "forward": {"rev-vdW-DF2_zero_point_change_to_the_top_eV": 0.0, "rev-vdW-DF2_prefactor_over_the_top_at_300_°C_per_s": "3.4e+13", "log10_rate_constant_per_s": {"rev-vdW-DF2": [12.9, 13.1, 13.1], "r²SCAN+rVV10": [12.4, 12.7, 12.9], "optB88-vdW": [12.8, 13.0, 13.1], "RPBE": [12.9, 13.1, 13.1], "range": [0.5, 0.4, 0.2], "range_without_RPBE": [0.5, 0.4, 0.2]}}, "backward": {"rev-vdW-DF2_zero_point_change_to_the_top_eV": -0.03, "rev-vdW-DF2_prefactor_over_the_top_at_300_°C_per_s": "8.4e+14", "log10_rate_constant_per_s": {"rev-vdW-DF2": [-6.1, -2.4, 0.3], "r²SCAN+rVV10": [-6.6, -2.7, 0.0], "optB88-vdW": [-5.6, -1.9, 0.7], "RPBE": [1.8, 4.2, 5.8], "range": [8.4, 6.9, 5.8], "range_without_RPBE": [1.0, 0.8, 0.7]}}, "from_the_gas": {"about": "Of an ideal gas that is trapped at every collision, and then either leaves or takes this step, on 15 sites a nm².", "collisions_per_site_and_s_at_10_Pa": [3800.0, 3400.0, 3200.0], "log10_chance_per_collision": {"rev-vdW-DF2": [0.0, 0.0, 0.0], "r²SCAN+rVV10": [0.0, 0.0, 0.0], "optB88-vdW": [0.0, 0.0, 0.0], "RPBE": [-9.0, -8.1, -7.5], "range": [9.0, 8.1, 7.5], "range_without_RPBE": [0.0, 0.0, 0.0]}}}, "in_rev-vdW-DF2": {"apart": {"SiI3N(CH3)2*": "I to 2 Mo", "SiI2N(CH3)2*": "N to 1 Mo; Si to 2 Mo", "I*": "I to 2 Mo"}, "along_the_path": {"before": {"eV_against_the_top_on_the_structures_mesh": 0.0, "parting_Si10–I12_Å": 2.73, "bonded": "I to 2 Mo"}, "top": {"eV_against_the_top_on_the_structures_mesh": 0.0, "parting_Si10–I12_Å": 2.73, "bonded": "I to 2 Mo"}, "after": {"eV_against_the_top_on_the_structures_mesh": -1.55, "parting_Si10–I12_Å": 6.76, "bonded": "Si to 1 Si; I to 2 Mo (×2)"}}, "at_the_top": {"bonds_to_the_slab_Å": {"I12–Mo(s)": [2.84, 2.85]}, "own_bonds_Å": {"C1–N5": 1.46, "N5–C6": 1.47, "N5–Si10": 1.71, "Si10–I11": 2.51, "Si10–I12": 2.73, "Si10–I13": 2.48}, "bader_charge_e": -0.08, "bader_charges_e": {"C1": 0.35, "N5": -1.46, "C6": 0.33, "Si10": 1.67, "I11": -0.34, "I12": -0.29, "I13": -0.43}, "work_function_eV": {"clean": 4.92, "with_it": 3.8}, "d_band_centre_of_the_bonded_atoms_when_clean_eV": -0.32, "largest_move_of_a_slab_atom_Å": 0.13, "wavenumbers_cm-1": "5 17 18 28 33 38 58 59 79 90 107 109 150 156 190 237 252 302 377 428 668 966 1049 1076 1122 1141 1268 1398 1419 1423 1437 1444 1467 2904 2908 2950 2959 3012 3040", "structure_Å": "C1 0.00 0.00 5.72; H2 -1.06 0.24 5.52; H3 0.50 0.90 6.10; H4 0.04 -0.78 6.50; N5 0.65 -0.49 4.51; C6 0.03 -1.70 3.97; H7 -1.02 -1.52 3.71; H8 0.08 -2.51 4.72; H9 0.56 -2.04 3.07; Si10 1.77 0.38 3.55; I11 3.37 -1.06 2.26; I12 0.38 1.64 1.57; I13 2.78 2.27 4.79; Mo(s) 1.64 2.33 -0.89; Mo(s) -0.22 0.33 -0.89"}}, "notes": ["SiI3N(CH3)2* is taken as it lands from the gas, with no full bond from its Si to the slab. A form with one may be much lower, and may be the one in which it lands on another face.", "Another path has a saddle in rev-vdW-DF2, at +0.24 eV from this top.", "In RPBE the reactant lies above the free molecule at this structure, so that method's rates here mean little."], "run_times": ["a search for a fragment's poses with the learned potential PET-MAD (67 atoms): 645 s on 16 vCPUs (Intel Xeon).", "a search for a step's saddles with the learned potential PET-MAD (67 atoms): 1,561 s on 16 vCPUs (AMD EPYC).", "rev-vdW-DF2 search for a saddle and its ends in our DFT code, with the learned potential PET-MAD choosing the steps, 2 runs (67 atoms): 554 to 4,948 s each on 16 vCPUs (Intel Xeon).", "rev-vdW-DF2 relaxation of a slab in our DFT code (54 atoms): 20 s on 16 vCPUs (AMD EPYC).", "rev-vdW-DF2 single point on a slab in our DFT code, with a search for lower electronic states, 3 runs (54 to 67 atoms): 19 to 332 s each on 16 vCPUs (AMD EPYC, Intel Xeon).", "r²SCAN+rVV10 single point on a slab in our DFT code, with a search for lower electronic states, 2 runs (54 to 67 atoms): 106 to 137 s each on 16 vCPUs (AMD EPYC, Intel Xeon).", "optB88-vdW single point on a slab in our DFT code, with a search for lower electronic states, 2 runs (54 to 67 atoms): 41 to 59 s each on 16 vCPUs (AMD EPYC).", "RPBE single point on a slab in our DFT code, with a search for lower electronic states, 2 runs (54 to 67 atoms): 45 to 48 s each on 16 vCPUs (Intel Xeon).", "searches for saddles and their ends with a learned potential, and not DFT (67 atoms): 21 s on one shared H100.", "rev-vdW-DF2 force constants of an adsorbate by finite differences in our DFT code, 3 runs (67 atoms): 326 to 811 s each on 16 vCPUs (AMD EPYC, Intel Xeon)."]}